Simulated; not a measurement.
{"formula": "CaF2", "space_group": "Fm-3m", "property": "the optical frequencies, with the atoms that move in each", "method": {"name": "lattice dynamics at Γ, starting from the crystal as relaxed in MS2", "program": "VASP 6.6.1", "run_in": "MS2", "as_run": ["VASP calculated the vibrations at Γ from displacements in MS2, for the relaxed crystal."], "in_general": "The harmonic frequencies at the zone centre of the primitive cell are calculated in the ground state's own method and magnetic order, for a metal or an insulator. They leave out the longitudinal shift, anharmonicity and the rest of the zone, so they can't show that a crystal is stable. Against 15 or more crystals' measurements, r²SCAN's and HSE06's highest frequency was typically 2 or 3% off, more if soft. Our DFT code gives the force constants, or VASP the forces on displaced atoms, from which our own scripts take them. The scripts impose the crystal's symmetry and the acoustic sum rule, and find the modes."}, "notes": ["VASP calculated the vibrations at Γ from displacements in MS2, for the relaxed crystal."], "structure": {"cell": {"a": 5.448}, "sites": [["Ca", "4a", 0, 0, 0], ["F", "8c", 0.25, 0.25, 0.25]], "relaxed_in": "MS2", "starting_structure": "a measured one from the Crystallography Open Database"}, "values": {"lowest_optical_vibration_at_Γ_in_cm⁻¹": 254, "highest_vibration_at_Γ_without_the_longitudinal_shift_in_cm⁻¹": 322}, "notes_on_the_results": {"notes": ["Optical vibrations at Γ in cm⁻¹, each with the element that has the largest share of its kinetic energy: 254 (×3, 51% F), 322 (×3, 100% F). In a polar crystal these are the transverse frequencies.", "Each element's frequency in cm⁻¹, if one of its atoms moved in every primitive cell, all in step, with the other atoms held, as a root mean square over sites and directions: Ca 177 and F 261. That leaves out the forces between an atom and its own copies, the nearest 3.9 Å away, so an atom that moved alone could be far faster. The root mean square of all the frequencies at Γ, with the three acoustic ones as zero, is 236 cm⁻¹."]}, "run_times": {"this_calculation": ["VASP, MS2 forces in one displaced cell for Γ phonons, 2 runs (3 atoms, 6×6×6 k-mesh): 14 to 19 s each on 16 vCPUs."]}}